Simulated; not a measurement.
{"formula": "LaRhIr2Ga4", "space_group": "R-3m", "property": "Mössbauer parameters", "of": {"nucleus": "193Ir"}, "method": {"name": "r²SCAN", "program": "dft", "known_error": "These runs use's own PAW data, which differ from the ground state's."}, "notes": ["Spin–orbit coupling is left out, which can move the gradients at and beside Ir. In our tests it moved some heavy elements' by next to nothing, and Bi's in Bi₂Se₃ by over half."], "structure": {"cell": {"a": 4.235, "c": 26.77}, "sites": [["La", "3a", 0, 0, 0], ["Rh", "3b", 0, 0, 0.5], ["Ir", "6c", 0, 0, 0.2315], ["Ga", "6c", 0, 0, 0.1324], ["Ga", "6c", 0, 0, 0.4051]], "relaxed_in": "r²SCAN", "starting_structure": "a calculated one from the Alexandria database"}, "values": {"sites": {"Ir": {"isomer_shift_mm_per_s": -0.28, "quadrupole_splitting_mm_per_s": 0.02}}}, "ground_state": {"method": "r²SCAN", "program": "dft", "energy_above_hull_meV_per_atom": 69, "magnetic_order": "none"}, "notes_on_the_results": {"notes": ["The parameters are for atoms at rest. Velocities are for the γ ray of 73 keV. The splitting has the sign of eQVzz, for the ground level's tabulated quadrupole moment Q of +751 mb (Stone, IAEA, INDC(NDS)-0833, 2021).", "At Ir, a coarser mesh of k-points changes the quadrupole splitting by 0.01 mm/s.", "So its gradient, in 10²¹ V/m², isn't given as a value: Vzz = +0.126 along c (towards a neighbouring Ga) and η = 0.", "By Löwdin's projections in the DFT code, Ir's d orbitals hold 8.12 electrons, and dxy + dx²−y² − (dxz + dyz)/2 − dz² is −0.03, with z along the axis of Vzz. These counts move charge from anions to cations, so they compare only between sites with like neighbours, and to about 0.03 electron. A positive imbalance makes Vzz more positive, but uneven p orbitals, which aren't counted, often outweigh it.", "The isomer shift is against Ir metal, from the density at the nucleus by a straight line that is fitted to the measured shifts of 7 sites. So few sites make the known error itself unsure, and five of them are complex ions, which we calculated in salts of our own choice."]}, "run_times": {"this_property": ["r²SCAN single point with electric field gradients (8 atoms, 3,267 k-points): 74 s on 4 vCPUs (Intel Xeon).", "r²SCAN single point with electric field gradients on a coarser k-mesh as a check (8 atoms, 1,350 k-points): 18 s on 4 vCPUs (Intel Xeon).", "r²SCAN single point (8 atoms, 722 k-points): 35 s on 4 vCPUs (Intel Xeon).", "Together these used 8.5 vCPU-minutes."]}}